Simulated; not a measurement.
{"formula": "Ba2AuGa2", "space_group": "C2/c", "property": "relaxed structure and formation energy", "method": {"name": "r²SCAN", "program": "dft", "known_error": "On alloys and other crystals with few anions or none in our tests, it missed measured formation enthalpies by 0.05 eV per atom and volumes by 1.5% on average. Its competing phases and elements may have used any of our builds. Put on one zero, their energies agreed within 0.13 meV per atom in nine of ten, but about one magnetic run in fifty ended in another state."}, "notes": ["A learned potential took the relaxation's first steps, and DFT finished it. No distortion of lower symmetry was looked for, except any that an order of spins or orbitals brings, so the crystal may be unstable against one.", "The values with spin–orbit coupling rest on a further run, with no atom moved. All the others leave it out.", "The hull is built from a list of measured and predicted phases of these elements, in the same method. Most of those were relaxed by a learned potential and then loosely by DFT, which in a few left the potential's cell as it was.", "In our tests the cohesive energies of 22 transition metals missed by 0.4 eV per atom on average, and a compound carries its elements' errors in proportion.", "The states at the Fermi level are averaged over about 0.1 eV.", "The formation energy is relative to bcc Ba, fcc Au and α-Ga.", "Our list of phases has no other structure of this formula, so none was compared."], "structure": {"cell": {"a": 11.107, "b": 7.445, "c": 7.442, "beta": 109.64}, "sites": [["Ba", "8f", 0.1821, 0.0606, 0.1657], ["Au", "4e", 0, 0.7116, 0.25], ["Ga", "8f", 0.0564, 0.3716, 0.4374]], "relaxed_in": "r²SCAN", "before_relaxation": {"source": "a calculated one from the Alexandria database", "space_group": "C2/c", "cell": {"a": 11.265, "b": 7.445, "c": 7.55, "beta": 109.62}, "sites": [["Ba", "8f", 0.1799, 0.0661, 0.1646], ["Au", "4e", 0, 0.7097, 0.25], ["Ga", "8f", 0.0619, 0.3711, 0.4389]]}}, "values": {"formation_energy_eV_per_atom": -0.571, "energy_above_hull_meV_per_atom": 91, "cohesive_energy_eV_per_atom": 3.21, "band_gap_eV": 0.0, "states_at_fermi_level_per_eV_per_atom": 0.44, "unenhanced_sommerfeld_coefficient_mJ_per_K2_per_mol_of_atoms": 1.04, "density_g_per_cm3": 7.0, "volume_Å3_per_atom": 28.98, "magnetic_order": "none", "formation_energy_with_spin_orbit_eV_per_atom": -0.577, "band_gap_with_spin_orbit_eV": 0.0, "states_at_fermi_level_with_spin_orbit_per_eV_per_atom": 0.44, "dimensions_of_bonding": 3, "is_polar": false, "nearest_neighbours_Å": {"Ga–Ga": 2.62, "Au–Ga": 2.68, "Ba–Ga": 3.41}, "neighbours": {"Ba": "5 Ga at 3.41 to 3.69 Å, 3 Au (1 at 3.48, 1 at 3.51 and 1 at 3.56 Å) and 6 Ba at 3.83 to 4.34 Å [1 more Ga at 4.21 Å]", "Au": "4 Ga (2 at 2.68 and 2 at 2.86 Å) and 6 Ba (2 at 3.48, 2 at 3.51 and 2 at 3.56 Å)", "Ga": "2 Ga at 2.62 and 2.65 Å, 2 Au at 2.68 and 2.86 Å and 5 Ba at 3.41 to 3.69 Å"}, "lowest_mixture_of_other_formulas": [{"formula": "BaGa2", "space_group": "P6/mmm", "share_of_atoms": 0.6, "formation_energy_eV_per_atom": -0.577, "structure_is_from": "the Materials Project"}, {"formula": "BaAu", "space_group": "Pnma", "share_of_atoms": 0.4, "formation_energy_eV_per_atom": -0.789, "structure_is_from": "the Materials Project"}], "energy_above_that_mixture_meV_per_atom": 91}, "notes_on_the_results": {"notes": ["No lower state came from starting with parallel or opposed spins."]}, "run_times": {"relaxation_and_ground_state": ["The learned potential PET-MAD, first guess at the structure, which DFT may not use (10 atoms): 13 s on 4 vCPUs (Intel Xeon).", "r²SCAN single point, 2 runs (10 atoms): 12 s (120 k-points, light settings) and 14 s (30 k-points, spin-polarised) on 4 vCPUs (AMD EPYC).", "r²SCAN single point, 8 runs: from 9 s to 16 s (both of those: 10 atoms, 120 k-points, spin-polarised, light settings) on 16 vCPUs (AMD EPYC), summing to 1.7 min.", "r²SCAN relaxation (10 atoms, 144 k-points, 5 steps): 22 s on 16 vCPUs (Intel Xeon).", "r²SCAN single point with band energies (10 atoms, 180 k-points, bands at 226 k-points): 14 s on 16 vCPUs (AMD EPYC).", "r²SCAN single point with density of states (10 atoms, 75 k-points, 600-point k-mesh for the density of states): 14 s on 16 vCPUs (AMD EPYC).", "r²SCAN+SOC single point with density of states (10 atoms, 75 k-points, 600-point k-mesh for the density of states): 41 s on 16 vCPUs (AMD EPYC).", "Together these used 55 vCPU-minutes."]}}